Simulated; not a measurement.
{"formula": "Ca8Ir2Zn", "space_group": "Cm", "property": "Bader charges", "method": {"name": "r²SCAN, with Bader's analysis of the density", "program": "our DFT code", "known_error": "In our tests on over 100 crystals, our DFT code's and VASP's mean charges of an element differed by 0.01 e in the median, and by about 0.3 e at most, in perchlorates, where our DFT code's match a calculation with all the electrons."}, "notes": ["Sites are numbered by element in the order of the structure's list, and are given only where an element's atoms differ by 0.05 e or more.", "A Bader charge is not an oxidation state: in a salt it's usually smaller, and in an alloy it also counts how the atoms share the space.", "Our own script averages the atoms' charges, and gives any maximum of the density on a bond between two like atoms of a non-metal or metalloid to those atoms.", "Electrons between the atoms, as in an electride, count as an atom's unless the density has a maximum there.", "The values leave out spin–orbit coupling."], "values": {"mean_charges_e": {"Ca": 1.14, "Ir": -3.42, "Zn": -2.24}, "charges_of_unlike_sites_e": {"Ca1": 1.14, "Ca2": 1.14, "Ca3": 1.19, "Ca4": 1.11, "Ca5": 1.11}, "mean_basin_volumes_Å3": {"Ca": 19.1, "Ir": 58.6, "Zn": 58.4}}, "structure": {"cell": {"a": 8.939, "b": 13.085, "c": 5.783, "beta": 103.7}, "sites": [["Ca", "2a", 0, 0, 0], ["Ca", "2a", 0.2397, 0, 0.5796], ["Ca", "4b", 0.1166, 0.2578, 0.7851], ["Ca", "4b", 0.3144, 0.3639, 0.3689], ["Ca", "4b", 0.4199, 0.1368, 0.1989], ["Ir", "4b", 0.1179, 0.1849, 0.2872], ["Zn", "2a", 0.6176, 0, 0.8753]], "relaxed_in": "r²SCAN", "starting_structure": "a calculated one from the Alexandria database"}, "ground_state": {"method": "r²SCAN", "program": "our DFT code", "energy_above_hull_meV_per_atom": 59, "magnetic_order": "none"}, "run_times": {"this_property": ["Our DFT code, r²SCAN single point with Bader charges (11 atoms, 324 k-points): 26 s on 16 vCPUs (AMD EPYC)."]}}